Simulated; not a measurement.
{"formula": "Ba2ScAlO5", "space_group": "Cm", "property": "band gap under pressure", "method": {"name": "r²SCAN, from cells of slightly less and more volume with the shape and atoms relaxed, at 0 K", "program": "dft", "known_error": "In our tests of r²SCAN on nine mostly stiff crystals without moments, the gap's dE/d ln V was on average 1.0 eV from the measured one and its dE/dP 7 meV per GPa, though a soft crystal's error per GPa can be many times that."}, "notes": ["The remaining notes are on the crystal's structure and ground state.", "The gap in r²SCAN is typically 20 to 30% too narrow, by our tests."], "caution": "Some of these results are doubtful; see the notes after them.", "values": {"gap_slope_with_pressure_meV_per_GPa": 29.9, "gap_slope_with_log_volume_eV": -2.48, "least_direct_gap_slope_with_log_volume_eV": -2.48, "hydrostatic_bulk_modulus_GPa": 82.7}, "structure": {"cell": {"a": 10.069, "b": 5.774, "c": 14.472, "beta": 90.61}, "sites": [["Ba", "2a", 0, 0, 0], ["Ba", "2a", 0.0024, 0, 0.2993], ["Ba", "2a", 0.3193, 0, 0.1497], ["Ba", "2a", 0.3504, 0, 0.658], ["Ba", "2a", 0.667, 0, 0.8343], ["Ba", "2a", 0.6768, 0, 0.4601], ["Sc", "2a", 0.008, 0, 0.5373], ["Sc", "2a", 0.3309, 0, 0.9075], ["Sc", "2a", 0.3377, 0, 0.3909], ["Al", "2a", 0.6447, 0, 0.0516], ["Al", "2a", 0.647, 0, 0.2439], ["Al", "2a", 0.9906, 0, 0.7732], ["O", "2a", 0.1653, 0, 0.7881], ["O", "2a", 0.1976, 0, 0.5095], ["O", "2a", 0.489, 0, 0.9925], ["O", "2a", 0.4933, 0, 0.3026], ["O", "2a", 0.9226, 0, 0.6606], ["O", "4b", 0.1182, 0.2871, 0.1475], ["O", "4b", 0.2372, 0.2665, 0.9845], ["O", "4b", 0.242, 0.2673, 0.311], ["O", "4b", 0.4252, 0.2499, 0.8236], ["O", "4b", 0.4386, 0.2415, 0.4714]], "relaxed_in": "r²SCAN", "starting_structure": "a calculated one from the Alexandria database"}, "ground_state": {"method": "r²SCAN", "program": "dft", "energy_above_hull_meV_per_atom": 71, "band_gap_eV": 2.36, "magnetic_order": "none"}, "notes_on_the_results": {"notes": ["With 2% less and more volume (steps of 0.02 in ln V), and the shape and atoms relaxed, the pressure changes by +1.69 and −1.62 GPa, which is a bulk modulus of 82.7 GPa. Each 1% of volume changes a by 0.29%, b by 0.22% and c by 0.49%, and the angles too.", "The r²SCAN gap changes by +52 meV when squeezed and by −47 meV when stretched, so dE/d ln V is −2.48 eV and dE/dP is 29.9 meV per GPa.", "The gap stays direct, so the least direct gap has nearly the same slope.", "A small strain leads to a lower energy, so the structure may be unstable, and these results are for it with its symmetry kept."]}, "run_times": {"this_property": ["r²SCAN relaxation in a fixed cell, 9 runs (27 atoms, 120 k-points): from 51 s (3 steps) to 3.5 min (6 steps) on 16 vCPUs, summing to 14 min.", "r²SCAN single point with band energies, 3 runs (27 atoms, 24 k-points, bands at 32 k-points): 28 to 40 s each on 16 vCPUs (Intel Xeon), summing to 1.7 min.", "Together these used 4.3 vCPU-hours."]}}